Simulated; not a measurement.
{"formula": "MgB3O3(OH)5·5H2O", "space_group": "P-1", "property": "spin–orbit splittings at the band edges", "method": {"name": "r²SCAN with spin–orbit coupling", "program": "dft", "known_error": "In our tests on 11 semiconductors with no atom heavier than tellurium, r²SCAN's split-off energies were typically 5% under the measured ones (in Carrier and Wei, arXiv:cond-mat/0403409), while its gaps are usually too narrow, and its spin splittings have had only one test against measurement (Sakano et al., arXiv:1205.3005)."}, "notes": ["The bands, and so the gap, were made self-consistent with spin–orbit coupling, with no atom moved.", "The crystal has an inversion, which with time reversal keeps every level twofold, so no band's spins are split.", "Coordinates of k are in the reciprocal axes of the conventional cell.", "The remaining notes are on the crystal's structure and ground state.", "The gap in r²SCAN+rVV10 is typically 20 to 30% too narrow, by our tests."], "caution": "The crystal's structure or ground state is in some doubt; see the notes after the results.", "values": {"r²SCAN_gap_without_the_coupling_eV": 5.83, "r²SCAN_gap_with_the_coupling_eV": 5.83, "valence_top_at": "near k = (−0.5, 0.42, 0.17)", "conduction_bottom_at": "Γ", "valence_spin_splitting_meV": 0, "valence_spin_splitting_coefficient_α_eV_Å": 0, "conduction_spin_splitting_meV": 0, "conduction_spin_splitting_coefficient_α_eV_Å": 0}, "structure": {"cell": {"a": 6.376, "b": 8.246, "c": 10.443, "alpha": 105.75, "beta": 99.14, "gamma": 109.24}, "sites": [["Mg", "2i", 0.1958, 0.3463, 0.2689], ["H", "2i", 0.0419, 0.7226, 0.19], ["H", "2i", 0.0292, 0.297, 0.4659], ["H", "2i", 0.0819, 1.0179, 0.8743], ["H", "2i", 0.1364, 0.5468, 0.7599], ["H", "2i", 0.1737, 0.2508, 0.7664], ["H", "2i", 0.146, 0.9044, 0.4017], ["H", "2i", 0.1947, 0.0271, 0.1647], ["H", "2i", 0.1824, 0.7269, -0.0005], ["H", "2i", 0.2294, 0.2285, 0.4788], ["H", "2i", 0.2441, 0.5227, 0.0819], ["H", "2i", 0.2898, 0.3373, 0.0295], ["H", "2i", 0.3177, 0.6883, 0.4536], ["H", "2i", 0.377, 0.5336, 0.616], ["H", "2i", 0.4239, 0.7055, 0.3281], ["H", "2i", 0.4054, 0.1216, 1.028], ["B", "2i", 0.3064, 0.9833, 0.6027], ["B", "2i", 0.3522, 0.7678, 0.7265], ["B", "2i", 0.4957, 0.8835, 0.1456], ["O", "2i", 0.0492, 0.2897, 0.7427], ["O", "2i", 0.0743, 0.0721, 0.1826], ["O", "2i", 0.1431, 0.6681, 0.7641], ["O", "2i", 0.1937, 0.3327, 0.4697], ["O", "2i", 0.213, 0.3999, 0.0875], ["O", "2i", 0.2434, 0.0151, 0.4826], ["O", "2i", 0.2573, 0.7417, 0.0927], ["O", "2i", 0.2659, 0.8091, 0.6001], ["O", "2i", 0.3331, 0.6186, 0.3661], ["O", "2i", 0.3614, 0.1553, 0.9468], ["O", "2i", 0.4064, 0.1318, 0.7218], ["O", "2i", 0.4755, 0.6493, 0.6907], ["O", "2i", 0.4901, 0.0636, 0.1655]], "relaxed_in": "r²SCAN+rVV10", "starting_structure": "a measured one from the Crystallography Open Database"}, "ground_state": {"method": "r²SCAN+rVV10", "program": "dft", "energy_above_hull_meV_per_atom": 0, "magnetic_order": "none"}, "notes_on_the_results": {"notes": ["Without the coupling, neither edge is a threefold level that lies clear of the other bands, so no split-off energy is given.", "The remaining notes are on the crystal's structure and ground state.", "Learned potentials relaxed some other structures of this formula and put them higher, and DFT didn't calculate them, so one may still be lower."]}, "run_times": {"this_property": ["r²SCAN single point, 2 runs (64 atoms): 11 s (24 k-points) and 28 s (96 k-points) on 16 vCPUs (AMD EPYC).", "r²SCAN single point with band energies, 2 runs (64 atoms, 24 k-points): 18 s (bands at 29 k-points) and 28 s (bands at 90 k-points) on 16 vCPUs (AMD EPYC).", "r²SCAN+SOC single point with band energies (64 atoms, 24 k-points, with a search for the band edges over many further k-points): 32 s on 16 vCPUs (AMD EPYC).", "Together these used 31 vCPU-minutes."]}}